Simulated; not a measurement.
{"formula": "BaCaSn2", "space_group": "Cmcm", "property": "relaxed structure and formation energy", "method": {"name": "r²SCAN", "program": "dft", "known_error": "On alloys and other crystals with few anions or none in our tests, it missed measured formation enthalpies by 0.05 eV per atom and volumes by 1.5% on average. Its competing phases and elements may have used any of our builds. Put on one zero, their energies agreed within 0.13 meV per atom in nine of ten, but about one magnetic run in fifty ended in another state."}, "notes": ["A learned potential took the relaxation's first steps, and DFT finished it. No distortion of lower symmetry was looked for, except any that an order of spins or orbitals brings, so the crystal may be unstable against one.", "The values with spin–orbit coupling rest on a further run, with no atom moved. All the others leave it out.", "The hull is built from a list of measured and predicted phases of these elements, in the same method. Most of those were relaxed by a learned potential and then loosely by DFT, which in a few left the potential's cell as it was.", "The states at the Fermi level are averaged over about 0.1 eV.", "The formation energy is relative to bcc Ba, fcc Ca and grey Sn.", "Our list of phases has no other structure of this formula, so none was compared.", "r²SCAN puts grey tin, the reference for Sn, about 0.1 eV per atom too far below white tin, the metal (against the real difference in Mehl et al., arXiv:2010.07168). So a metal's formation energy can be about 0.1 eV too high for each Sn atom, as our fit to measured intermetallics also finds, with a wide scatter. That changes its energy above the hull only where elemental Sn is a competing phase."], "structure": {"cell": {"a": 5.262, "b": 13.88, "c": 7.507}, "sites": [["Ba", "4c", 0, 0.0578, 0.25], ["Ca", "4c", 0, 0.7827, 0.25], ["Sn", "8f", 0, 0.3939, 0.0558]], "relaxed_in": "r²SCAN", "before_relaxation": {"source": "a calculated one from the Alexandria database", "space_group": "Cmcm", "cell": {"a": 5.255, "b": 13.939, "c": 7.548}, "sites": [["Ba", "4c", 0, 0.0585, 0.25], ["Ca", "4c", 0, 0.7823, 0.25], ["Sn", "8f", 0, 0.3931, 0.0552]]}}, "values": {"formation_energy_eV_per_atom": -0.762, "energy_above_hull_meV_per_atom": 35, "cohesive_energy_eV_per_atom": 3.42, "band_gap_eV": 0.0, "states_at_fermi_level_per_eV_per_atom": 0.32, "unenhanced_sommerfeld_coefficient_mJ_per_K2_per_mol_of_atoms": 0.74, "density_g_per_cm3": 5.03, "volume_Å3_per_atom": 34.27, "magnetic_order": "none", "formation_energy_with_spin_orbit_eV_per_atom": -0.765, "band_gap_with_spin_orbit_eV": 0.0, "states_at_fermi_level_with_spin_orbit_per_eV_per_atom": 0.31, "dimensions_of_bonding": 3, "is_polar": false, "nearest_neighbours_Å": {"Sn–Sn": 2.92, "Ca–Sn": 3.36, "Ba–Sn": 3.56}, "neighbours": {"Ba": "8 Sn (4 at 3.56 and 4 at 3.77 Å), 5 Ca (1 at 3.82, 2 at 4.08 and 2 at 4.36 Å) and 2 Ba at 4.08 Å", "Ca": "6 Sn (2 at 3.36 and 4 at 3.38 Å) and 5 Ba (1 at 3.82, 2 at 4.08 and 2 at 4.36 Å)", "Sn": "2 Sn at 2.92 and 3.06 Å, 3 Ca (1 at 3.36 and 2 at 3.38 Å) and 4 Ba (2 at 3.56 and 2 at 3.77 Å)"}, "lowest_mixture_of_other_formulas": [{"formula": "BaSn", "space_group": "Cmcm", "share_of_atoms": 0.5, "formation_energy_eV_per_atom": -0.846, "structure_is_from": "the Materials Project"}, {"formula": "CaSn", "space_group": "Cmcm", "share_of_atoms": 0.5, "formation_energy_eV_per_atom": -0.75, "structure_is_from": "the Materials Project"}], "energy_above_that_mixture_meV_per_atom": 35}, "notes_on_the_results": {"notes": ["The relaxed crystal is itself among the listed phases, one from Alexandria.", "No moments survive from a start with parallel spins."]}, "run_times": {"relaxation_and_ground_state": ["The learned potential PET-MAD, first guess at the structure, which DFT may not use (8 atoms): 13 s on 4 vCPUs (AMD EPYC).", "r²SCAN single point, 4 runs (8 atoms): from 10 s (45 k-points, spin-polarised) to 19 s (320 k-points) on 4 vCPUs, summing to 53 s.", "r²SCAN relaxation (8 atoms, 160 k-points, 5 steps): 27 s on 4 vCPUs (Intel Xeon 6975P-C).", "r²SCAN single point with band energies (8 atoms, 160 k-points, bands at 166 k-points): 31 s on 4 vCPUs (Intel Xeon 6975P-C).", "r²SCAN single point with density of states (8 atoms, 96 k-points, 768-point k-mesh for the density of states): 11 s on 4 vCPUs (AMD EPYC 9R45).", "r²SCAN+SOC single point with density of states (8 atoms, 96 k-points, 768-point k-mesh for the density of states): 79 s on 4 vCPUs (Intel Xeon 6975P-C).", "Together these used 14 vCPU-minutes."]}}